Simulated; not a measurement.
{"guest": "Zn", "face": "Al₃Ti(110)", "about": "Zn in place of Al, from the face inwards. That bears on whether it gathers at the face of a growing film of Al3Ti, or is buried in it. The face was cut from the crystal with a = 3.83, c = 8.61 Å, with Al outermost.", "method": "Plane-wave PAW DFT in VASP 6.6.1, with its usual datasets at 450 eV. rev-vdW-DF2 made the structures, from the proposals of the learned potential PET-MAD. RPBE, BEEF-vdW and r²SCAN+rVV10 are single points on those, with all lengths scaled to each one's own lattice. The face is an ideal one, in a small cell with no other defect, and energies are electronic unless they say otherwise. The slab is Al42Ti12, 10.8 Å thick with its lowest 18 atoms held, in a cell of 0.70 nm² by 24.3 Å. Its k-mesh is 3×3 for structures and 4×4 shifted for energies, which are extrapolated from a Gaussian smearing of 0.2 eV, and have a dipole correction. The slab's runs have no spin, and each state was tested for a magnet from one start in rev-vdW-DF2. Against rev-vdW-DF2's, lengths are +1.0% in RPBE, +0.1% in BEEF-vdW, -0.4% in r²SCAN+rVV10. The guest is counted from solid Zn, and the atom that it replaces from solid Al, which needn't be in equilibrium with this compound.", "search": "One Al atom was replaced in each of 4 of its planes, which belong to 2 unlike sublattices. Energies are compared within each. At each site, PET-MAD relaxed 32 starts up to 1.5 Å off the site, and DFT the lowest one or two that stayed within 2.4 Å of it and left the other atoms on theirs. Any structure in which whole planes of the film had slid was set aside, even if lower, since these values are for the unfaulted film. The guest may be lower between the atoms, on top of the face, or where a neighbour has filled the site, none of which is sought here, and nor is any barrier.", "known_errors": ["Our check against measurements, mostly quoted ones, had only lone atoms in pure metals, with no halogen and only two on a lattice site. It added the interstitials' zero-point energies. For the deepest H's energy against the enthalpy of solution in the bulk, in 14 cases (H), rev-vdW-DF2 was off by a mean 0.11 eV (24% of their mean size), and by 21% in the changes between them, which met our mark. The first figure is 42% in RPBE, 52% in BEEF-vdW and 23% in r²SCAN+rVV10. For the face's state against the deepest, beside the enthalpy of segregation, in 15 cases (C, S, Si and H), rev-vdW-DF2 was off by a mean 0.29 eV (23% of their mean size), and by 56% in the changes between them, which missed our mark. The first figure is 25% in RPBE, 25% in BEEF-vdW and 30% in r²SCAN+rVV10. Those on a lattice site were off by 0.70 eV (50%) and 0.75 eV (79%), against measurements that we had marked beforehand as weak.", "In random samples, the differences between a case's states and tops moved by a mean 0.01 eV (1% of their mean size) and at most 0.10 eV, in 174 cases, with two more k-points each way in rev-vdW-DF2. Lone atoms' formation energies then moved by a mean 0.01 eV (1% of their mean size) and at most 0.14 eV, in 171 cases. The Bader charges' grid wasn't tested.", "Our DFT code, a second code with its own datasets, differed on the energies between states and tops by a mean 0.02 eV (1% of their mean size) and at most 0.14 eV, in 122 cases, and in r²SCAN+rVV10 by a mean 0.02 eV (1% of their mean size) and at most 0.15 eV, in 122 cases. It didn't repeat the formation energies.", "On lattice sites, a larger slab moved those differences in rev-vdW-DF2 by a mean 0.11 eV (13% of their mean size) and at most 0.53 eV, in 18 cases, and the formation energies by a mean 0.09 eV (5% of their mean size) and at most 0.59 eV, in 20 cases.", "Between the atoms, a larger slab moved those differences in rev-vdW-DF2 by a mean 0.08 eV (4% of their mean size) and at most 0.37 eV, in 9 cases, and the formation energies by a mean 0.05 eV (4% of their mean size) and at most 0.20 eV, in 9 cases.", "With three times the starts, on the same potential, 1 of 119 states and 1 of 15 tops were new or over 0.05 eV lower."], "sites": [{"site_under_the_outermost_atoms_Å": 0.0, "sublattice": "A", "the_guest_lies": "in the site", "formation_energy_eV": {"rev-vdW-DF2": 0.27, "RPBE": 0.21, "BEEF-vdW": 0.21, "r²SCAN+rVV10": 0.35, "range": "0.14 eV, 54% of their mean size", "signs": "agree"}, "energy_over_that_at_5.4_Å_eV": {"rev-vdW-DF2": -0.21, "RPBE": -0.29, "BEEF-vdW": -0.33, "r²SCAN+rVV10": -0.18, "range": "0.15 eV, 59% of their mean size", "signs": "agree"}, "in_rev-vdW-DF2": {"move_off_the_site_Å": 0.01, "height_over_the_clean_face's_outermost_atoms_Å": -0.01, "nearest_neighbours_Å": {"Al": [2.63, 2.67, 2.67, 2.76, 2.76], "Ti": [2.86, 2.86]}, "bader_charge_e": -0.62, "largest_move_of_a_film_atom_Å": 0.04, "it_and_its_neighbours_Å": "Zn 0.00 0.00 -0.01; Al 0.00 0.00 -2.64; Al 2.36 1.26 0.00; Al -2.36 -1.26 0.00; Al 2.20 -1.26 -1.10; Al -2.20 1.26 -1.10; Ti -0.20 -2.56 -1.27; Ti 0.20 2.56 -1.27"}}, {"site_under_the_outermost_atoms_Å": 1.1, "sublattice": "B", "the_guest_lies": "in the site", "formation_energy_eV": {"rev-vdW-DF2": 0.53, "RPBE": 0.52, "BEEF-vdW": 0.54, "r²SCAN+rVV10": 0.61, "range": "0.09 eV, 16% of their mean size", "signs": "agree"}, "energy_over_that_at_4.0_Å_eV": {"rev-vdW-DF2": -0.03, "RPBE": -0.03, "BEEF-vdW": -0.05, "r²SCAN+rVV10": 0.0, "range": "0.05 eV, of values near zero", "signs": "too near zero to tell"}, "in_rev-vdW-DF2": {"move_off_the_site_Å": 0.08, "height_over_the_clean_face's_outermost_atoms_Å": -1.02, "nearest_neighbours_Å": {"Al": [2.71, 2.71, 2.72, 2.72, 3.01, 3.01, 3.01, 3.01], "Ti": [2.75, 2.75, 3.01]}, "bader_charge_e": -0.65, "largest_move_of_a_film_atom_Å": 0.03, "it_and_its_neighbours_Å": "Zn 0.00 0.00 -1.02; Al -2.19 1.25 -0.01; Al -0.20 -2.51 -0.01; Al 2.19 -1.25 -0.01; Al 0.20 2.51 -0.01; Ti -2.42 -1.28 -1.26; Ti 2.42 1.28 -1.26; Ti 0.00 0.00 -4.03; Al -2.20 1.25 -2.66; Al 0.20 2.52 -2.65; Al -0.20 -2.52 -2.65; Al 2.20 -1.26 -2.65"}}, {"site_under_the_outermost_atoms_Å": 4.0, "sublattice": "B", "the_guest_lies": "in the site", "formation_energy_eV": {"rev-vdW-DF2": 0.55, "RPBE": 0.55, "BEEF-vdW": 0.59, "r²SCAN+rVV10": 0.6, "range": "0.05 eV, 9% of their mean size", "signs": "agree"}, "in_rev-vdW-DF2": {"move_off_the_site_Å": 0.02, "height_over_the_clean_face's_outermost_atoms_Å": -3.95, "nearest_neighbours_Å": {"Ti": [2.71, 2.73, 2.73, 2.73], "Al": [2.84, 2.84, 2.84, 2.84, 2.89, 2.89, 2.89, 2.9]}, "bader_charge_e": -0.69, "largest_move_of_a_film_atom_Å": 0.03, "it_and_its_neighbours_Å": "Zn 0.00 0.00 -3.95; Ti 0.00 0.00 -6.66; Ti 0.00 0.00 -1.22; Ti 2.41 1.28 -4.03; Ti -2.41 -1.28 -4.03; Al 2.19 -1.25 -2.66; Al -0.20 -2.52 -2.66; Al 0.19 2.52 -2.66; Al -2.19 1.26 -2.66; Al -0.19 -2.52 -5.35; Al 2.19 -1.26 -5.35; Al -2.19 1.26 -5.35; Al 0.19 2.52 -5.35"}}, {"site_under_the_outermost_atoms_Å": 5.4, "sublattice": "A", "the_guest_lies": "in the site", "formation_energy_eV": {"rev-vdW-DF2": 0.49, "RPBE": 0.5, "BEEF-vdW": 0.55, "r²SCAN+rVV10": 0.53, "range": "0.06 eV, 12% of their mean size", "signs": "agree"}, "in_rev-vdW-DF2": {"move_off_the_site_Å": 0.01, "height_over_the_clean_face's_outermost_atoms_Å": -5.37, "nearest_neighbours_Å": {"Al": [2.68, 2.68, 2.68, 2.71, 2.85, 2.85, 2.87, 2.87], "Ti": [2.87, 2.87, 2.89, 2.89]}, "bader_charge_e": -0.84, "largest_move_of_a_film_atom_Å": 0.04, "it_and_its_neighbours_Å": "Zn 0.00 0.00 -5.37; Al 0.00 0.00 -2.69; Al -2.37 -1.26 -5.36; Al 2.37 1.26 -5.36; Al 0.00 0.00 -8.08; Al 0.20 2.50 -6.72; Al -0.20 -2.50 -6.72; Ti -2.22 1.27 -6.67; Ti 2.22 -1.27 -6.67; Al 2.18 -1.25 -3.98; Al -2.18 1.25 -3.98; Ti -0.19 -2.55 -4.02; Ti 0.19 2.55 -4.02"}}], "run_times": ["a search with the learned potential PET-MAD, 5 runs (54 atoms): 29 to 50 s each on 16 vCPUs (AMD EPYC).", "rev-vdW-DF2 single point on a slab in our DFT code, 5 runs (54 atoms): 19 to 69 s each on 16 vCPUs (AMD EPYC, Intel Xeon).", "r²SCAN+rVV10 single point on a slab in our DFT code, 5 runs (54 atoms): 46 to 191 s each on 16 vCPUs (AMD EPYC, Intel Xeon)."]}